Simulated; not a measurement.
{"material": "amorphous Hf₄₆Al₃₄La₂₀ oxide", "family": "amorphous high-κ oxides", "design": {"base": "Hf", "second": "La", "second_percent": 20, "third": "Al", "third_percent": 34, "fourth": null, "fourth_percent": 0, "nitrogen": 0}, "nominal_atomic_percent": {"Al": 12.45, "Hf": 16.85, "La": 7.33, "O": 63.37}, "method": "One cell of this glass, which learned potentials quenched from the melt and DFT then relaxed. One cell's values scatter about the glass's. Springs kept the hot anions from pairing. So fast a quench leaves more disorder than a real glass has, and the composition may really crystallise or unmix. VASP then calculated the cells in r²SCAN+rVV10 at one k-point, without spin. A cell counts as relaxed if no force is over 0.15 eV/Å. A learned potential proposes how the ions follow a strain or a field, and directions in which it slides are pinned. That can leave one cell's modulus a fifth too high. The moduli are Voigt's averages, an upper bound. Neighbours are counted within 1.32 times the cation's usual distance to its three nearest anions, and their means are over the cations. The mean bond length averages each kind of bond's median. The formation energy is from the elements' crystals and molecules, whose runs had their own cutoff and k-meshes, with no correction. The electrons' responses are plain r²SCAN's. The spectrum is of independent electrons on a finer mesh, with the empty bands raised by HSE06's shift. Tauc's line is fitted where α is 30,000 to 200,000 per cm, and no gap is given where it ends well below the cells' lowest transitions. The index is at 633 nm, from ε∞ in a finite field, with that spectrum's dispersion.", "check_against_measurements": {"summary": "Against measurements on dense films and bulk glasses of oxides and oxynitrides, this method's mean error, and its root-mean-square error in a change, were: density 1% low and 5% (45 cases); Young's modulus 18% low and 21% (29 cases); index 1% high and 3% (34 cases); dielectric constant κ 3% low and 37% (76 cases); Tauc gap 13% low and 23% (31 cases, and 1 with no value). Over amorphous materials of all sorts, they were 1% high and 2% for 50 bond lengths, and 1% high and 13% for 53 coordination numbers. No formation energy or thermal conductivity was compared.", "properties": {"density": {"bar": "met", "least_change_taken_as_resolved": "12%"}, "Young's modulus": {"bar": "missed, with an error in a change of 21% (23% among films), against a bar of 11% and 64% for predicting no change", "least_change_taken_as_resolved": "26%"}, "refractive index": {"bar": "missed, with an error in a change of 4.1% among films, against a bar of 3.5% and 19% for predicting no change", "least_change_taken_as_resolved": "7%"}, "dielectric constant κ": {"bar": "missed, with an error in a change of 37% (45% among films), against a bar of 15% and 90% for predicting no change", "least_change_taken_as_resolved": "57%"}, "Tauc gap": {"bar": "missed, with an error in a change of 23%, against a bar of 9% and 39% for predicting no change", "least_change_taken_as_resolved": "26%"}, "mean bond length": {"bar": "missed, with an error in a change of 2.7% among films, against a bar of 2% and 22% for predicting no change", "least_change_taken_as_resolved": "4%"}, "mean coordination number": {"bar": "missed, with an error in a change of 13% (15% among films), against a bar of 10% and 69% for predicting no change", "least_change_taken_as_resolved": "17%"}}}, "atoms_in_the_cell": {"Al": 13, "Hf": 17, "La": 7, "O": 64}, "density_g_per_cm3": 6.796, "youngs_modulus_gpa": 121.938, "mean_coordination": 5.838, "mean_bond_length_angstrom": 2.113, "formation_energy_ev_per_atom": -3.592, "bulk_modulus_gpa": 113.679, "shear_modulus_gpa": 46.146, "failures": [], "structure_from_the_learned_potential": {"cubic_cell_side_angstrom": 10.972, "positions_angstrom": {"Al": [[5.764, 10.34, 4.368], [3.515, 9.331, 2.607], [8.483, 3.475, 0.165], [5.408, 4.582, 10.702], [3.087, 3.876, 3.042], [4.38, 1.47, 1.291], [8.816, 3.14, 3.188], [7.753, 10.968, 6.482], [8.212, 5.36, 6.763], [7.636, 5.982, 9.8], [9.566, 2.596, 6.774], [2.21, 4.757, 0.092], [4.736, 10.714, 7.309]], "Hf": [[10.22, 0.418, 4.264], [0.95, 7.919, 10.078], [4.931, 4.898, 7.84], [3.336, 10.168, 10.496], [0.694, 8.251, 4.455], [1.817, 9.967, 7.057], [6.348, 4.816, 2.703], [6.571, 9.368, 8.983], [1.685, 6.71, 6.981], [0.517, 10.06, 1.654], [9.425, 7.837, 7.788], [4.585, 7.261, 0.414], [8.856, 8.548, 0.181], [7.724, 0.185, 1.55], [0.442, 4.256, 5.164], [6.072, 1.88, 10.124], [10.921, 4.56, 9.047]], "La": [[4.686, 7.191, 4.838], [2.493, 1.02, 4.276], [5.973, 2.615, 5.553], [10.482, 5.667, 1.713], [2.718, 2.101, 8.407], [8.307, 8.156, 4.017], [9.916, 0.402, 9.486]], "O": [[10.78, 8.142, 0.888], [8.22, 4.062, 1.791], [10.694, 2.061, 5.503], [10.901, 8.301, 6.455], [1.186, 6.157, 5.065], [4.21, 3.257, 6.852], [7.218, 4.173, 10.171], [2.041, 4.499, 1.794], [8.058, 1.787, 10.869], [5.137, 8.963, 10.439], [9.392, 4.241, 6.135], [8.664, 10.472, 5.109], [0.768, 0.349, 8.015], [5.945, 5.819, 0.994], [4.901, 3.441, 9.297], [1.97, 8.34, 8.345], [3.796, 1.311, 10.518], [5.998, 0.212, 5.965], [10.18, 8.912, 9.45], [7.777, 10.212, 10.413], [10.174, 2.749, 8.4], [4.518, 4.78, 3.574], [8.801, 5.6, 8.45], [2.089, 3.433, 4.44], [3.761, 5.453, 10.743], [7.821, 9.122, 1.82], [5.368, 3.123, 0.839], [5.887, 0.628, 0.722], [10.077, 4.011, 10.804], [4.069, 10.098, 4.055], [6.227, 8.736, 4.765], [6.546, 0.335, 3.197], [3.45, 10.729, 1.535], [4.428, 7.869, 2.31], [8.984, 1.42, 2.884], [1.311, 10.186, 10.689], [10.287, 4.024, 3.503], [5.821, 6.023, 9.388], [1.699, 3.663, 9.77], [2.459, 8.252, 5.711], [0.106, 6.641, 8.458], [3.748, 2.247, 2.723], [10.327, 9.545, 3.344], [0.901, 10.409, 5.234], [0.962, 5.954, 10.671], [1.052, 4.603, 7.181], [3.642, 6.147, 7.033], [2.779, 8.145, 0.083], [8.063, 1.707, 6.782], [3.309, 0.403, 6.386], [7.779, 7.789, 9.311], [10.317, 7.004, 3.58], [8.357, 7.029, 6.288], [3.353, 10.593, 8.56], [0.73, 0.731, 2.783], [6.78, 6.315, 3.767], [7.296, 3.475, 4.018], [5.339, 9.079, 7.471], [8.63, 6.521, 0.276], [8.27, 9.833, 7.72], [9.771, 10.658, 0.811], [1.84, 8.867, 2.855], [5.878, 0.52, 8.604], [6.553, 4.749, 6.708]]}}, "structure_relaxed_by_dft": {"cubic_cell_side_angstrom": 10.955, "positions_angstrom": {"Al": [[5.758, 10.326, 4.351], [3.52, 9.297, 2.591], [8.465, 3.471, 0.174], [5.402, 4.562, 10.707], [3.085, 3.862, 3.068], [4.382, 1.468, 1.298], [8.804, 3.133, 3.195], [7.734, 0.007, 6.458], [8.195, 5.358, 6.753], [7.626, 5.979, 9.791], [9.543, 2.597, 6.757], [2.201, 4.731, 0.101], [4.726, 10.708, 7.289]], "Hf": [[10.196, 0.411, 4.249], [0.959, 7.912, 10.066], [4.928, 4.909, 7.853], [3.357, 10.156, 10.481], [0.703, 8.239, 4.446], [1.826, 9.95, 7.045], [6.339, 4.795, 2.716], [6.563, 9.352, 8.949], [1.695, 6.701, 6.975], [0.512, 10.025, 1.644], [9.426, 7.843, 7.774], [4.594, 7.236, 0.377], [8.842, 8.55, 0.172], [7.704, 0.188, 1.541], [0.444, 4.262, 5.157], [6.057, 1.871, 10.105], [10.89, 4.563, 9.031]], "La": [[4.681, 7.187, 4.85], [2.477, 0.983, 4.231], [5.899, 2.614, 5.529], [10.47, 5.661, 1.701], [2.695, 2.103, 8.384], [8.299, 8.126, 4.007], [9.896, 0.41, 9.457]], "O": [[10.768, 8.12, 0.885], [8.2, 4.054, 1.801], [10.659, 2.05, 5.481], [10.901, 8.299, 6.444], [1.205, 6.151, 5.051], [4.189, 3.28, 6.865], [7.205, 4.185, 10.17], [2.044, 4.488, 1.811], [8.038, 1.786, 10.856], [5.132, 8.963, 10.404], [9.39, 4.249, 6.128], [8.638, 10.449, 5.087], [0.768, 0.354, 7.999], [5.925, 5.794, 1.016], [4.91, 3.438, 9.293], [1.968, 8.327, 8.323], [3.78, 1.315, 10.509], [5.985, 0.216, 5.946], [10.167, 8.91, 9.435], [7.754, 10.201, 10.39], [10.158, 2.749, 8.383], [4.52, 4.752, 3.619], [8.785, 5.58, 8.442], [2.085, 3.398, 4.456], [3.753, 5.425, 10.723], [7.81, 9.116, 1.824], [5.369, 3.105, 0.853], [5.867, 0.609, 0.707], [10.055, 4.008, 10.79], [4.065, 10.054, 4.053], [6.232, 8.73, 4.768], [6.516, 0.361, 3.185], [3.449, 10.713, 1.54], [4.428, 7.841, 2.279], [8.969, 1.417, 2.867], [1.322, 10.141, 10.674], [10.277, 4.02, 3.496], [5.804, 6.049, 9.402], [1.68, 3.642, 9.766], [2.463, 8.246, 5.704], [0.103, 6.64, 8.448], [3.776, 2.244, 2.747], [10.314, 9.514, 3.339], [0.892, 10.393, 5.221], [0.969, 5.938, 10.65], [1.053, 4.6, 7.174], [3.643, 6.156, 7.038], [2.792, 8.118, 0.053], [8.039, 1.712, 6.777], [3.311, 0.419, 6.36], [7.776, 7.78, 9.29], [10.309, 6.98, 3.577], [8.357, 7.029, 6.282], [3.34, 10.583, 8.538], [0.712, 0.723, 2.76], [6.779, 6.307, 3.768], [7.292, 3.465, 4.04], [5.312, 9.065, 7.447], [8.61, 6.522, 0.28], [8.264, 9.835, 7.703], [9.748, 10.627, 0.8], [1.845, 8.845, 2.841], [5.861, 0.519, 8.58], [6.525, 4.772, 6.698]]}}, "run_times": ["melt and quench on the learned potential PET-MAD-S 1.6 (with VASP's single points, to correct its pressure), 6 runs (101 atoms): 6,177 to 13,662 s each on 4 vCPUs (AMD EPYC, Intel Xeon).", "r²SCAN+rVV10 relaxation in VASP, 6 runs (101 atoms): 425 to 1,100 s each on 16 vCPUs (AMD EPYC, Intel Xeon).", "r²SCAN response to a field in VASP, 4 runs (101 atoms): 1,762 to 2,155 s each on 16 vCPUs (AMD EPYC, Intel Xeon).", "r²SCAN+rVV10 force constants in VASP, 4 runs (101 atoms): 920 to 1,215 s each on 16 vCPUs (AMD EPYC, Intel Xeon).", "r²SCAN+rVV10 elastic constants in VASP, 6 runs (101 atoms): 946 to 4,918 s each on 16 vCPUs (AMD EPYC, Intel Xeon).", "HSE06 levels in VASP, 4 runs (101 atoms): 208 to 373 s each on 16 vCPUs (AMD EPYC).", "r²SCAN optical spectrum in VASP, 4 runs (101 atoms): 671 to 1,055 s each on 16 vCPUs (AMD EPYC, Intel Xeon)."]}